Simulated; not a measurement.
{"formula": "Rb2NiF6", "space_group": "Fm-3m", "property": "Seebeck coefficient against doping and temperature", "of": {"carriers": "holes"}, "method": {"name": "Boltzmann equation at a constant relaxation time, on HSE06's bands with spin–orbit coupling", "program": "The DFT code and BoltzTraP2 26.3.1", "known_error": "In our only tests with gaps over 1 eV in r²SCAN, on three oxides and TiCoSb, whose gaps reach 2.2 eV, it fell short of all 14 measured coefficients, typically by a third. Our tests had bands that were fitted to HSE06's levels at fewer k-points."}, "notes": ["Each mass is that of one parabolic band with as many holes and the same conductivity or Seebeck coefficient.", "While one sign of carrier conducts, the coefficient depends on how the relaxation time changes with energy, and not on its length. The second set of values has scattering in proportion to the density of states, which in doped crystals missed measurements by more, nearly always falling short, and sometimes had the wrong sign.", "Doping only moves the Fermi level in the static crystal's bands, which is crude at 10²¹ per cm³. Phonon drag and polarons are left out, and whether the crystal can be so doped or so heated isn't calculated.", "The remaining notes are on the crystal's structure and ground state.", "In a compound of low-spin Fe, Co or Ni without moments, the gap in r²SCAN+U can be too wide as well as too narrow."], "caution": "Some of these results are doubtful; see the notes after them.", "values": {"net_doping_per_cm3": [1e+18, 1e+19, 1e+20, 1e+21], "seebeck_coefficient_microvolt_per_K": {"300 K": [866, 668, 469, 270], "600 K": [916, 717, 519, 320], "900 K": [956, 757, 559, 361]}, "seebeck_coefficient_with_scattering_by_density_of_states_microvolt_per_K": {"300 K": [838, 639, 441, 246], "600 K": [917, 718, 520, 323], "900 K": [984, 786, 587, 390]}, "conductivity_over_relaxation_time_1e18_per_ohm_m_s": {"300 K": [0.0013, 0.013, 0.13, 1.3], "600 K": [0.00072, 0.0072, 0.072, 0.7], "900 K": [0.0005, 0.005, 0.05, 0.49]}, "fermi_level_below_the_valence_band_top_eV": {"300 K": [-0.21, -0.15, -0.09, -0.03], "600 K": [-0.48, -0.36, -0.24, -0.12], "900 K": [-0.75, -0.58, -0.4, -0.22]}, "conductivity_mass_in_electron_masses": {"300 K": [21, 21, 21, 22], "600 K": [39, 39, 39, 40], "900 K": [56, 56, 56, 57]}, "seebeck_mass_in_electron_masses": {"300 K": [18, 18, 18, 17], "600 K": [13, 13, 13, 13], "900 K": [12, 12, 12, 12]}, "highest_power_factor_over_relaxation_time_1e10_W_per_m_K2_s": {"300 K": 9.4, "600 K": 7.1, "900 K": 6.4}, "doping_at_that_power_factor_per_cm3": {"300 K": 1e+21, "600 K": 1e+21, "900 K": 1e+21}, "seebeck_coefficient_at_that_power_factor_microvolt_per_K": {"300 K": 270, "600 K": 320, "900 K": 361}, "gap_of_these_bands_eV": 4.66}, "structure": {"cell": {"a": 8.408}, "sites": [["Rb", "8c", 0.25, 0.25, 0.25], ["Ni", "4a", 0, 0, 0], ["F", "24e", 0.2117, 0, 0]], "relaxed_in": "r²SCAN+U (U = 2.4 eV on Ni)", "starting_structure": "a measured one from the Crystallography Open Database"}, "ground_state": {"method": "r²SCAN+U", "program": "dft", "energy_above_hull_meV_per_atom": 0, "magnetic_order": "none"}, "notes_on_the_results": {"notes": ["The holes are so heavy that they may hop rather than move in bands, which the calculation assumes.", "HSE06's levels were calculated at every k-point. A rough fit to them, from r²SCAN's bands, served only to choose the first of those k-points.", "The bands have a gap of 4.66 eV, against a gap of 2.57 eV in r²SCAN with spin–orbit coupling.", "Within 0.3 eV of their top, the valence bands have maxima at Γ (one valley, shared by 2 bands), at Γ (one valley, 0.04 eV lower), at Γ (one valley, 0.15 eV lower), at Γ (one valley, shared by 2 bands, 0.18 eV lower) and further off at other points. Valleys with a barrier of under 15 meV between them count as one. Where two bands cross, the interpolation can make the crossing look like a valley.", "The sums count the calculated bands' states within 1.2 eV of the band edges, with BoltzTraP2's limit on the Fermi function's argument (fd._FD_XMAX) set to 60. For the second set, our script finds the mean squared velocity at each energy in bins of 0.005 meV, on up to eight randomly shifted k-meshes.", "BoltzTraP2 interpolated the bands from 20 k-points that symmetry leaves distinct, and misses further points near the edges by about 1 meV. As a check, the sums were repeated with those further points in the interpolation, with other random shifts. That changes the given tables of Seebeck coefficients and conductivities by 2% or less, with a coefficient's size taken as at least 86 μV/K and at most 500.", "The highest power factor is sought among the dopings of 10¹⁷ to 10²¹ per cm³ that give the coefficient the carriers' own sign, and leave the Fermi level within 0.5 eV of the gap. At 300, 600 and 900 K it is still rising at one of those limits."]}, "run_times": {"this_property": ["r²SCAN single point, 2 runs (9 atoms): 5 s (4×4×4 k-mesh) and 5 s (7×7×7 k-mesh) on 4 vCPUs (AMD EPYC).", "r²SCAN single point with band energies, 3 runs (9 atoms, 4×4×4 k-mesh): from 4 s to 5 s (both of those: bands at 11 k-points) on 4 vCPUs (AMD EPYC), summing to 14 s.", "r²SCAN+SOC single point with band energies, 3 runs (9 atoms, 4×4×4 k-mesh): from 12 s (bands at 4 k-points) to 20 s (bands at 20 k-points) on 4 vCPUs (Intel Xeon), summing to 49 s.", "r²SCAN+SOC single point with band energies (9 atoms, 4×4×4 k-mesh, bands at 28 k-points): 6 s on 16 vCPUs (Intel Xeon).", "Gaussian-process model of a hybrid's correction to the bands, 3 runs: 1 to 2 s each on 4 vCPUs (Intel Xeon), summing to 5 s.", "HSE06+SOC single point with band energies (9 atoms, 3×3×3 k-mesh, bands at 19 k-points, light settings): 84 s on 16 vCPUs (Intel Xeon).", "HSE06+SOC single point with band energies (9 atoms, 3×3×3 k-mesh, bands at 56 k-points, light settings): 7.5 min on 16 vCPUs (Intel Xeon).", "BoltzTraP2, band interpolation and Boltzmann transport, 2 runs (9 atoms, 14 bands): 29 s (20 irreducible k-points) and 30 s (56 irreducible k-points) on 4 vCPUs (AMD EPYC).", "BoltzTraP2, band interpolation and search for valleys (9 atoms, 14 bands, 20 irreducible k-points): 5 s on 4 vCPUs (AMD EPYC).", "Together these used 2.6 vCPU-hours."]}}